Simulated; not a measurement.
{"formula": "C12H15O2S4Sb", "space_group": "P-1", "property": "relaxed structure and formation energy", "method": {"name": "r²SCAN+rVV10", "program": "dft", "known_error": "On molecular and organic crystals with hydrogen in our tests, none with a Hubbard U, it put 14 formation energies 0.1 eV per atom below their measured enthalpies, and made volumes 5% too small, on average. Its competing phases and elements may have used any of our builds. Put on one zero, their energies agreed within 0.13 meV per atom in nine of ten, but about one magnetic run in fifty ended in another state."}, "notes": ["The values with spin–orbit coupling rest on a further run, with no atom moved. All the others leave it out.", "The hull is built from a list of measured and predicted phases of these elements, in the same method. Most of those were relaxed by a learned potential and then loosely by DFT, which in a few left the potential's cell as it was.", "The formation energy leaves out zero-point energy, which matters with so much hydrogen.", "The cohesive energy is relative to free atoms, and not to free molecules.", "An organic compound can lie far above the hull and still keep, since its bonds change only over high barriers.", "The groups are judged by their atoms' distances, and leave out bonds to metals.", "A label such as H1 counts that element's sites, in the structure's order.", "Our list of phases has no other structure of this formula, so none was compared.", "In a crystal of molecules, the gap in r²SCAN+rVV10 was typically 35 to 45% narrower than by G₀W₀ in our tests."], "values": {"formation_energy_eV_per_atom": -0.131, "energy_above_hull_meV_per_atom": 185, "cohesive_energy_eV_per_atom": 4.49, "band_gap_eV": 3.03, "gap_is_direct": true, "least_direct_gap_eV": 3.03, "density_g_per_cm3": 1.85, "volume_Å3_per_atom": 11.64, "magnetic_order": "none", "formation_energy_with_spin_orbit_eV_per_atom": -0.13, "band_gap_with_spin_orbit_eV": 3.03, "least_direct_gap_with_spin_orbit_eV": 3.03, "covalent_groups_of_non_metals_per_formula_unit": {"C6H5": 1, "C3H5OS2": 2}, "dimensions_of_bonding": 0, "is_polar": false, "nearest_neighbours_Å": {"H–C": 1.08, "C–O": 1.31, "C–C": 1.39, "C–S": 1.66, "Sb–C": 2.17}, "neighbours": {"Sb": "1 C at 2.17 Å and 4 S (2 at 2.53 to 2.58 and 2 at 2.96 to 3.06 Å) [3 more C at 3.08 to 3.15 Å]", "H1, H2, H3, H4, H5, H6, H7, H8, H9, H10, H11, H12, H13, H14 and H15": "1 C at 1.08 to 1.09 Å", "C1": "2 C at 1.39 and 1.40 Å (119° apart) and 1 Sb at 2.17 Å", "C2, C3, C4, C5 and C6": "1 H at 1.08 to 1.09 Å and 2 C at 1.39 to 1.40 Å (C–C–C 120°)", "C7 and C11": "2 H at 1.09 Å (108 to 109° apart), 1 O at 1.46 Å and 1 C at 1.50 Å (O–C–C 106°)", "C8 and C9": "1 O at 1.31 to 1.32 Å and 2 S at 1.66 to 1.73 Å", "C10 and C12": "3 H at 1.09 Å and 1 C at 1.50 Å", "O1 and O2": "2 C at 1.31 to 1.46 Å (120° apart)", "S1 and S2": "1 C at 1.66 to 1.67 Å and 1 Sb at 2.96 to 3.06 Å (C–S–Sb 80°)", "S3 and S4": "1 C at 1.73 Å and 1 Sb at 2.53 to 2.58 Å (C–S–Sb 93 to 94°)"}, "lowest_mixture_of_other_formulas": [{"formula": "CH4", "space_group": "I-43m", "share_of_atoms": 0.404, "formation_energy_eV_per_atom": -0.258, "structure_is_from": "the Materials Project"}, {"formula": "C", "share_of_atoms": 0.272}, {"formula": "H2O", "space_group": "R-3", "share_of_atoms": 0.176, "formation_energy_eV_per_atom": -1.067, "structure_is_from": "the Materials Project"}, {"formula": "Sb2S3", "space_group": "Pnma", "share_of_atoms": 0.073, "formation_energy_eV_per_atom": -0.319, "structure_is_from": "the Materials Project"}, {"formula": "S", "share_of_atoms": 0.073}], "energy_above_that_mixture_meV_per_atom": 185}, "structure": {"cell": {"a": 5.759, "b": 8.936, "c": 15.88, "alpha": 84.1, "beta": 84.25, "gamma": 77.75}, "sites": [["Sb", "2i", 0.1305, 0.0579, 0.3186], ["H", "2i", 0.1152, 0.3154, 0.8722], ["H", "2i", 0.1005, 0.4293, 0.5692], ["H", "2i", 0.1894, 0.2634, 0.6399], ["H", "2i", 0.2302, 0.6256, 0.2154], ["H", "2i", 0.2517, 0.7664, 0.801], ["H", "2i", 0.2563, 0.2091, 0.0577], ["H", "2i", 0.269, 0.7308, 0.0323], ["H", "2i", 0.3119, 0.3897, 0.014], ["H", "2i", 0.3044, 0.9094, 0.9784], ["H", "2i", 0.3386, 0.3713, 0.2934], ["H", "2i", 0.3578, 0.5116, 0.8789], ["H", "2i", 0.3376, 0.4866, 0.6823], ["H", "2i", 0.4186, 0.6579, 0.3515], ["H", "2i", 0.4509, 0.2961, 0.1051], ["H", "2i", 0.485, 0.5093, 0.5799], ["C", "2i", 0.0534, 0.2837, 0.2508], ["C", "2i", 0.0678, 0.4276, 0.8383], ["C", "2i", 0.1259, 0.5392, 0.2111], ["C", "2i", 0.1435, 0.6817, 0.7977], ["C", "2i", 0.1863, 0.3956, 0.2555], ["C", "2i", 0.2029, 0.5381, 0.8422], ["C", "2i", 0.2533, 0.3478, 0.5935], ["C", "2i", 0.2711, 0.2083, 0.4704], ["C", "2i", 0.3525, 0.9108, 0.1448], ["C", "2i", 0.3929, 0.2782, 0.0443], ["C", "2i", 0.3985, 0.8026, 0.0101], ["C", "2i", 0.426, 0.4259, 0.628], ["O", "2i", 0.3846, 0.2651, 0.5232], ["O", "2i", 0.4971, 0.8413, 0.0841], ["S", "2i", 0.0234, 0.7754, 0.5269], ["S", "2i", 0.0566, 0.9536, 0.1471], ["S", "2i", 0.4666, 0.1133, 0.3938], ["S", "2i", 0.4924, 0.0469, 0.7763]], "relaxed_in": "r²SCAN+rVV10", "before_relaxation": {"source": "a measured one from the Crystallography Open Database", "space_group": "P-1", "cell": {"a": 5.795, "b": 9.059, "c": 16.081, "alpha": 84.24, "beta": 84.2, "gamma": 77.85}, "sites": [["Sb", "2i", 0.1371, 0.058, 0.3193], ["H", "2i", 0.1066, 0.338, 0.8632], ["H", "2i", 0.1242, 0.4232, 0.5705], ["H", "2i", 0.1963, 0.2759, 0.6344], ["H", "2i", 0.2174, 0.607, 0.218], ["H", "2i", 0.2311, 0.7598, 0.7963], ["H", "2i", 0.2818, 0.2078, 0.055], ["H", "2i", 0.2885, 0.7331, 0.0321], ["H", "2i", 0.3104, 0.3675, 0.0073], ["H", "2i", 0.3146, 0.8933, 0.9832], ["H", "2i", 0.3236, 0.3693, 0.2891], ["H", "2i", 0.3321, 0.5219, 0.8695], ["H", "2i", 0.3526, 0.4771, 0.6728], ["H", "2i", 0.436, 0.6579, 0.3548], ["H", "2i", 0.4464, 0.3053, 0.0895], ["H", "2i", 0.4914, 0.489, 0.582], ["C", "2i", 0.0577, 0.2802, 0.2529], ["C", "2i", 0.0659, 0.4345, 0.8334], ["C", "2i", 0.127, 0.5321, 0.2144], ["C", "2i", 0.138, 0.6859, 0.7938], ["C", "2i", 0.1899, 0.3908, 0.257], ["C", "2i", 0.1988, 0.5438, 0.8372], ["C", "2i", 0.2587, 0.3459, 0.5908], ["C", "2i", 0.27, 0.2065, 0.4699], ["C", "2i", 0.3481, 0.9118, 0.1472], ["C", "2i", 0.3916, 0.2765, 0.039], ["C", "2i", 0.3998, 0.8017, 0.0146], ["C", "2i", 0.4316, 0.4199, 0.6257], ["O", "2i", 0.3883, 0.2627, 0.5215], ["O", "2i", 0.4955, 0.843, 0.0875], ["S", "2i", 0.0196, 0.7765, 0.5259], ["S", "2i", 0.0569, 0.9496, 0.1493], ["S", "2i", 0.4645, 0.1117, 0.394], ["S", "2i", 0.498, 0.0426, 0.7755]]}}, "measured": ["Measured at 150 K: a = 5.795 Å, b = 9.059 Å, c = 16.081 Å, α = 84.24°, β = 84.20° and γ = 77.85° (Blake et al., Acta Crystallographica C, 1997; COD 2006131). The relaxed volume is 3.2% smaller. In the measured cell, the relaxed fractional coordinates put every atom but H within 0.10 Å of its measured place, and every H within 0.26 Å. A measured place of H is often rough, above all where it was found with X-rays, which hardly see H and put it too near the atom that it is bonded to."], "notes_on_the_results": {"notes": ["DFT reaches this structure both by itself and after a learned potential has taken the relaxation's first steps. No distortion of lower symmetry was looked for, except any that an order of spins or orbitals brings, so the crystal may be unstable against one.", "The strongest bonds, judged by their lengths, form separate SbH₁₅C₁₂O₂S₄ groups, and the shortest contact between those is H–H at 2.28 Å. Between atoms other than H it is S–S at 3.27 Å.", "The formation energy is relative to rhombohedral Sb, H₂ molecules, graphite, O₂ molecules and orthorhombic S₈.", "No moments survive from a start with parallel spins.", "The band gap is direct, at the zone-boundary point k = (0, 0.5, 0). The conduction bands are as low at the zone-boundary point k = (0, 0.5, 0.5), to within 0.01 eV. Here k is in the reciprocal axes of the conventional cell."]}, "run_times": {"relaxation_and_ground_state": ["The learned potential PET-MAD, first guess at the structure, which DFT may not use (68 atoms): 27 s on 4 vCPUs (Intel Xeon).", "r²SCAN+rVV10 single point, 3 runs (68 atoms): from 11 s to 24 s (both of those: 12 k-points, spin-polarised) on 16 vCPUs, summing to 46 s.", "r²SCAN+rVV10 relaxation, 4 runs (68 atoms): from 20 s (12 k-points, 2 steps) to 59 s (12 k-points, 14 steps) on 16 vCPUs (Intel Xeon), summing to 2.7 min.", "r²SCAN+rVV10 single point with band energies, 2 runs (68 atoms, 12 k-points): 37 s (bands at 60 k-points) and 61 s (bands at 62 k-points) on 16 vCPUs (Intel Xeon).", "r²SCAN+rVV10+SOC single point with band energies (68 atoms, 8 k-points, bands at 12 k-points): 80 s on 16 vCPUs (Intel Xeon).", "Together these used 1.8 vCPU-hours."]}}